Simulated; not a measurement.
{"formula": "Sr2PtTiO6", "space_group": "I4/m", "property": "band gap", "method": {"name": "HSE06, without phonons or spin–orbit coupling, but for the values that name the coupling", "program": "dft", "known_error": "We have no test on such crystals, and in our tests on nine compounds of Pd, Pt or Ir without moments, none an oxide, fluoride or chloride, HSE06 missed the measured gap by 0.3 eV on average, either way."}, "notes": ["If this gap lies between the filled and the empty d levels of Pt, excitations within that shell can absorb light far below it.", "The change that spin–orbit coupling makes to the gap is from HSE06 made self-consistent with it.", "Coordinates of k are in the reciprocal axes of the conventional cell."], "values": {"band_gap_eV": 2.58, "gap_type": "indirect, but nearly direct", "valence_top_at": "zone-boundary point k = (0, 0, 1)", "conduction_bottom_at": "Γ", "least_direct_gap_eV": 2.6, "least_direct_gap_at": "zone-boundary point k = (0, 0, 1)", "band_gap_with_spin_orbit_eV": 2.48, "gap_type_with_spin_orbit": "indirect", "least_direct_gap_with_spin_orbit_eV": 2.52}, "structure": {"cell": {"a": 5.528, "c": 7.913}, "sites": [["Sr", "4d", 0, 0.5, 0.25], ["Pt", "2a", 0, 0, 0], ["Ti", "2b", 0, 0, 0.5], ["O", "4e", 0, 0, 0.2531], ["O", "8h", 0.2193, 0.2879, 0]], "relaxed_in": "r²SCAN", "starting_structure": "a calculated one, made by putting other elements into a structure from the Materials Project or the Crystallography Open Database and relaxing it with the learned potential PET-OMat"}, "ground_state": {"method": "r²SCAN", "program": "dft", "energy_above_hull_meV_per_atom": 0, "band_gap_eV": 1.36, "band_gap_with_spin_orbit_eV": 1.25, "magnetic_order": "none"}, "run_times": {"this_property": ["HSE06 single point with band energies, 2 runs (10 atoms): 8 s (3×3×3 k-mesh, bands at 1 k-point) and 23 s (5×5×5 k-mesh, bands at 7 k-points) on 16 vCPUs (AMD EPYC).", "HSE06+SOC single point with band energies (10 atoms, 3×3×3 k-mesh, bands at 1 k-point): 39 s on 16 vCPUs (AMD EPYC).", "Together these used 19 vCPU-minutes."]}}